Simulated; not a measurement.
{"formula": "K2NaIrO4", "space_group": "I-4", "property": "effective masses", "method": {"name": "r²SCAN without spin–orbit coupling or phonons, as the bare bands' conductivity masses, averaged over each edge's carriers at 300 K", "program": "The DFT code and BoltzTraP2 26.3.1", "known_error": "We have no test on magnets or on bands as narrow as its holes', whose masses depend strongly on the functional, and whose real carriers often hop as small polarons."}, "notes": ["A carrier's mass is the harmonic mean over directions.", "The distance to the next band is the least at one k-point, among the states within 0.1 eV of the edge.", "A density-of-states mass is that of one band with both spins which would hold as many carriers.", "Spin–orbit coupling on its heavy atoms can change the masses markedly.", "The moments are held in their order, which a real crystal may have lost at 300 K. Another order, even of nearly the same energy, can halve or double a heavy mass.", "Coordinates of k are in the reciprocal axes of the conventional cell.", "The remaining notes are on the crystal's structure and ground state.", "The ground state's two gaps alone don't show whether spin–orbit coupling has inverted the bands.", "The magnetic orders were compared without spin–orbit coupling, which is strong on Ir, and can change which is lowest.", "r²SCAN can choose the wrong magnetic order, or give one to a crystal that really has none."], "caution": "Some of these results are doubtful; see the notes after them.", "structure": {"cell": {"a": 6.186, "c": 6.977}, "sites": [["K", "2a", 0, 0, 0], ["K", "2c", 0, 0.5, 0.25], ["Na", "2b", 0, 0, 0.5], ["Ir", "2d", 0, 0.5, 0.75], ["O", "8g", 0.1638, 0.252, 0.7213]], "relaxed_in": "r²SCAN", "starting_structure": "a calculated one from the Alexandria database"}, "values": {"electron_mass_mₑ": 1.4, "electron_masses_by_direction_mₑ": {"in the ab plane": 1.0, "along c": 5.0}, "electron_density_of_states_mass_mₑ": 0.98, "effective_density_of_conduction_states_at_300_K_per_cm3": 2.4e+19, "conduction_bottom_at": "zone-boundary point k = (0, 0, 1)", "distance_to_the_next_conduction_band_of_its_spin_eV": 4.44, "distance_to_the_conduction_bottom_of_the_other_spin_eV": 0.46, "hole_mass_mₑ": 10, "hole_masses_by_direction_mₑ": {"in the ab plane": 10, "along c": 9.8}, "hole_density_of_states_mass_mₑ": 9.9, "effective_density_of_valence_states_at_300_K_per_cm3": 7.9e+20, "valence_top_at": "zone-boundary point k = (0, 0, 1)", "distance_to_the_next_valence_band_of_its_spin_eV": 0.0, "distance_to_the_valence_top_of_the_other_spin_eV": 0.9}, "ground_state": {"method": "r²SCAN", "program": "dft", "energy_above_hull_meV_per_atom": 85, "magnetic_order": "ferromagnetic"}, "notes_on_the_results": {"notes": ["Two bands of one spin meet at the valence top, to within 5 meV.", "The gap of these bands, 0.20 eV, is well under HSE06's, 1.41, but HSE06 can overstate the gaps of such compounds, so either may be the nearer.", "The real crystal may be a metal, without these band edges.", "The remaining notes are on the crystal's structure and ground state.", "Without a U, the gap in r²SCAN of a compound with moments on an open d shell can be several times too narrow."]}, "run_times": {"this_property": ["r²SCAN single point with band energies, 5 runs (8 atoms, 432 k-points, spin-polarised): from 17 s (bands at 60 k-points) to 33 s (bands at 320 k-points) on 16 vCPUs (Intel Xeon), summing to 2.1 min.", "BoltzTraP2, band interpolation and Boltzmann transport (8 atoms, 4 bands, 325 irreducible k-points): 8 s on 4 vCPUs (AMD EPYC).", "Together these used 35 vCPU-minutes."]}}